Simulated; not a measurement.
{"formula": "Cu6ZnO8", "space_group": "Fm-3m", "property": "optical response and colour of a metal", "method": {"name": "r²SCAN", "program": "dft", "known_error": "In our tests on 21 metals, its reflectance near 633 nm missed the measured one by 4 percentage points in the median, but by 19 to 28 in copper, TiN and AuAl₂, and in an earlier test by 38 in VN."}, "notes": ["The spectrum is that of independent particles, without local fields or spin–orbit coupling. The free electrons' damping isn't calculated, but taken as 0.1 eV. The transitions between bands are smeared by 0.1 eV, and their lifetimes, which would smooth peaks and dips, are left out.", "A reflectance is a flat surface's at normal incidence, and the colour is that of its mirror reflection in daylight. They and ε are means over polarisations. The film is free-standing and has that mean ε, and the sunlight is AM1.5G. The sphere is far smaller than the wavelength, and a value for a range is a mean over photon energy. The dip is the lowest clear local minimum from 390 to 750 nm, and its place is only rough.", "The lowest plasmon is taken as the first energy at which ε₁ rises through zero with an ε₂ under 2, or under 5 if that zero is sharp.", "The remaining notes are on the crystal's structure and ground state.", "Without a U, r²SCAN can turn an insulating oxide or halide with moments into a metal.", "r²SCAN can give a metal moments that are too large, or that the real one lacks, and can choose the wrong order."], "caution": "Some of these results are doubtful; see the notes after them.", "structure": {"cell": {"a": 9.012}, "sites": [["Cu", "24d", 0, 0.25, 0.25], ["Zn", "4a", 0, 0, 0], ["O", "32f", 0.1417, 0.1417, 0.1417]], "relaxed_in": "r²SCAN", "starting_structure": "a calculated one, made by putting other elements into a structure from the Materials Project or the Crystallography Open Database and relaxing it with the learned potential PET-OMat"}, "values": {"unscreened_plasma_energy_of_free_electrons_eV": 1.54, "polarisation_of_plasmon_and_onset": "in the direction in which the crystal conducts best", "lowest_plasmon_eV": null, "interband_onset_eV": null, "reflectance_percent": {"450 nm": 32, "550 nm": 28, "633 nm": 26, "650 nm": 27}, "permittivity_at_633_nm": {"ε1": 4.1, "ε2": 5.8}, "dip_in_reflectance": {"wavelength_nm": 600, "reflectance_percent": 25}, "interband_ε2": {"0.5 eV": 19, "0.75 eV": 12, "1 eV": 6.7, "1.25 eV": 3.8, "1.5 eV": 6.3, "2 eV": 5.6, "3 eV": 6.0, "5 eV": 2.8}, "colour_CIELAB": {"L*": 60, "a*": -2, "b*": -5, "C*": 6}, "sunlight_absorbed_by_an_opaque_piece_percent": 70, "daylight_through_a_10_nm_film_percent": 54, "width_of_hyperbolic_range_eV": null, "absorption_of_a_small_sphere_in_water_um2_per_um3": {"400 to 700 nm": 20, "700 to 1350 nm": 9.0}, "mean_interband_ε2_from_800_to_2500_nm": 8.9}, "ground_state": {"method": "r²SCAN", "program": "dft", "energy_above_hull_meV_per_atom": 46, "magnetic_order": "ferrimagnetic", "kind_of_order_is_decided_in_this_method": false}, "notes_on_the_results": {"notes": ["The free electrons' plasma energy is 1.54 eV (1.8 at 45° from a, 1.5 at 45° from b and 1.3 along c). The plasmon is given for light polarised in the direction in which the crystal conducts best. That polarisation's ε₁ first rises through zero at 0.34 eV, but with an ε₂ of 23 that is too damped to count as a plasmon. That polarisation has no plasmon up to 23 eV.", "Up to 8 eV, the mean ε₂ of the transitions between bands has local peaks of 20 at 0.5 eV, 7.5 at 2.8 eV and 4.2 at 6.0 eV. For light polarised in the direction in which the crystal conducts best, the ε₂ of the transitions between bands is already over 1 at 0.3 eV, the lowest energy that is looked at, so no onset is given.", "Between 0.5 and 5 eV, a small sphere of it in water absorbs with its most prominent peak at 3.37 eV, where its cross-section for each volume is 53 μm² per μm³ and ε is −0.76 + 3.5i for the polarisation that absorbs most. The sphere's plasmon needs ε₁ near −3.5 and a small ε₂.", "From 0.73 eV to 1.13 eV, ε₁ is negative for one polarisation and positive for another, and that is the widest of several such stretches. But to count as hyperbolic it has to be larger in size than ε₂ in both, and no such range is 0.05 eV wide. Within that stretch it comes nearest at 1.04 eV, where ε is −1.3 + 9.8i at 45° from a and 1.8 + 2.9i along c.", "r²SCAN puts the filled d bands of Cu too high, so any transitions from them begin too low, in a true metal by some tenths of an eV. These are the figures of the magnetic order that is given, and can change much with that order. The plasma energy and colour can be far off if the moments are false. Its magnetic order, with its orbitals, has less symmetry than the structure, and so adds to any difference between polarisations. Domains, or warmth, would average that part out.", "The order of its spins splits polarisations that the structure makes alike, so its contrast between polarisations and any hyperbolic range may owe something to that order, and aren't given as values.", "The remaining notes are on the crystal's structure and ground state.", "The magnetic order is undecided, since the lowest states are too close to rank with confidence.", "In its magnetic order, a distortion strains the crystal by up to 0.7% and shifts atoms by up to 0.03 Å, which is averaged out in the structure that is given."]}, "run_times": {"this_property": ["r²SCAN single point with independent-particle optics (15 atoms, 8×8×8 k-mesh, 59 empty bands, spin-polarised): 32 min on 16 vCPUs (AMD EPYC)."]}}